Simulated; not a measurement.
{"formula": "Fe2PtCu", "space_group": "I4/mmm", "property": "magnetic ground state among collinear orders", "method": {"name": "r²SCAN", "program": "dft", "known_error": "On metals of V to Ni other than oxides and halides in our tests, it told rightly whether a magnet has a net moment or is an antiferromagnet in 82 of 96, made strong magnets' net moments 14% too large on average, and gave moments to 13 of 22 that have no magnetic order. Its competing phases and elements may have used any of our builds. Put on one zero, their energies agreed within 0.13 meV per atom in nine of ten, but about one magnetic run in fifty ended in another state."}, "notes": ["The moments are spins alone, and a site's is that within a sphere whose radius is about 0.4 of its atom's shortest bond.", "The values with spin–orbit coupling rest on a further run, with no atom moved and the spins started along c. All the others leave it out.", "Moments that are too large can reverse the polarisation's sign, as they do in iron.", "r²SCAN puts the magnetic metals Cr, Fe and Co too low in energy beside many of their compounds, so one that has been made can seem unstable, most of all where that element is among its competing phases.", "In our tests r²SCAN made most magnetic metals' net moments too large, a few by over half. A weak moment can be several times too large, and even a large one may not be real."], "caution": "Some of these results are doubtful; see the notes after them.", "structure": {"cell": {"a": 3.668, "c": 7.667}, "sites": [["Fe", "4d", 0, 0.5, 0.25], ["Pt", "2a", 0, 0, 0], ["Cu", "2b", 0, 0, 0.5]], "relaxed_in": "r²SCAN", "starting_structure": "a calculated one from the Alexandria database"}, "values": {"magnetic_order": "ferromagnetic", "kind_of_order_is_decided_in_this_method": true, "net_moment_μB_per_formula_unit": 6.54, "magnetisation_T": 1.48, "site_moments_μB": {"Fe": 3.13, "Pt": 0.4, "Cu": 0.12}, "spin_polarisation_at_fermi_level_percent": -55, "with_spin_orbit": {"sizes_of_spin_moments_μB": {"Fe": 3.12, "Pt": 0.39}, "net_spin_moment_μB_per_formula_unit": 6.51}, "without_it_on_the_same_k_points": {"sizes_of_spin_moments_μB": {"Fe": 3.13, "Pt": 0.39}, "net_spin_moment_μB_per_formula_unit": 6.52}, "list_of_orders": [{"order": "parallel spins", "energy_meV_per_magnetic_atom": 0}, {"order": "spins opposed in none of the Fe–Fe pairs at 2.59 Å and half at 3.84 Å", "energy_meV_per_magnetic_atom": 48}, {"order": "spins opposed in none of the Fe–Fe pairs at 2.59 Å and all at 3.84 Å", "energy_meV_per_magnetic_atom": 84}, {"order": "spins opposed in half of the Fe–Fe pairs at 2.59 Å and half at 3.84 Å", "energy_meV_per_magnetic_atom": 140}, {"order": "spins opposed in all of the Fe–Fe pairs at 2.59 Å and all at 3.84 Å", "energy_meV_per_magnetic_atom": 243}]}, "ground_state": {"method": "r²SCAN", "program": "dft", "energy_above_hull_meV_per_atom": 57}, "notes_on_the_results": {"notes": ["By their coarse meshes of k-points, the list's energies can be several meV off.", "The polarisation is averaged over about 0.1 eV, and is negative since it favours the minority spin.", "This is the lowest state found from 12 collinear starts. The list's distances and energies, per Fe, are from rougher runs with fewer k-points, on the structure relaxed from parallel spins. With the two compared states relaxed and with the full k-points, the best other state of short period (spins opposed in none of the pairs at 2.59 Å and all at 3.84 Å) lies 86 meV per Fe higher. An order that turns over less often, as with two layers up and two down, or unevenly, as with one spin in four, lies closer to parallel spins, at +48 meV per Fe in the rougher runs, but isn't counted as the best other state. The list leaves out further states, from +188 up."]}}